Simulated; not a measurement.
{"formula": "V5S8", "space_group": "C2/m", "property": "a calculation that gave no result", "of": {"calculation": "a swap", "settings": {"elements": "electronegative"}}, "method": {"name": "a swap, for the crystal as relaxed in r²SCAN", "program": "dft"}, "notes": ["The remaining notes are on the crystal's structure and ground state.", "r²SCAN can choose the wrong magnetic order, or give one to a crystal that really has none."], "caution": "The crystal's structure or ground state is in some doubt; see the notes after the results.", "structure": {"cell": {"a": 11.388, "b": 6.846, "c": 8.058, "beta": 134.02}, "sites": [["V", "2a", 0, 0, 0], ["V", "4h", 0, 0.2804, 0.5], ["V", "4i", 0.2778, 0, 0.0352], ["S", "4i", 0.0141, 0, 0.3186], ["S", "4i", 0.4435, 0, 0.6577], ["S", "8j", 0.21, 0.2457, 0.1675]], "relaxed_in": "r²SCAN", "starting_structure": "a calculated one from the Materials Project"}, "ground_state": {"method": "r²SCAN", "program": "dft", "energy_above_hull_meV_per_atom": 0, "magnetic_order": "antiferromagnetic"}, "notes_on_the_results": {"notes": ["It was stopped before it finished.", "The remaining notes are on the crystal's structure and ground state.", "Only estimates put some other structures of this formula higher, so one may still be lower. They rest partly on a stored DFT result in the DFT code's r²SCAN+rVV10, shifted by a fit to the scale of the DFT code's r²SCAN, and partly on a structure that a learned potential relaxed, and DFT didn't.", "In its magnetic order, a distortion strains the crystal by up to 0.9% and shifts atoms by up to 0.07 Å, which is averaged out in the structure that is given.", "Calculated moments can open a gap as narrow as this crystal's in one that is really a metal, as r²SCAN's do in TaSe₂, though a real gap may also be wider."]}, "run_times": {"this_calculation": ["The learned potential PET-OMat, relaxations of a supercell with an antisite pair, 2 runs (78 atoms): 59 s (17 defect positions) and 85 s (21 defect positions) on 16 vCPUs (AMD EPYC).", "r²SCAN single point, 73 runs (spin-polarised): from 24 s (26 atoms, 24 k-points) to 22 min (78 atoms, 36 k-points) on 16 vCPUs (AMD EPYC), summing to 5.3 h.", "r²SCAN relaxation in a fixed cell, with its SCF unconverged, 25 runs (78 atoms, 8 k-points, spin-polarised): from 9.2 min to 55 min (14 steps) on 16 vCPUs, summing to 12 h.", "r²SCAN relaxation in a fixed cell, 20 runs (78 atoms, 8 k-points, spin-polarised): from 6.4 min (2 steps) to 97 min (33 steps) on 16 vCPUs, summing to 15 h.", "r²SCAN relaxation in a fixed cell, 23 runs (78 atoms, 8 k-points, spin-polarised): from 86 min (12 steps) to 3.6 h (31 steps) on 32 vCPUs, summing to 54 h.", "Together these used 2238 vCPU-hours."]}}